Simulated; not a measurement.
{"material": "amorphous SiO₂/largely crystalline HfO₂ with an oxide layer of 50% Ga and 50% Ti", "family": "dipole layers between amorphous silica and largely crystalline hafnia", "design": {"dopant": "Ga", "codopant": "Ti", "share": 50}, "added_cations_1e14_per_cm2": {"Ga": 3.63, "Ti": 3.63}, "method": "Learned potentials made this structure. NEP89 quenched the two films, and PET-MAD relaxed them, and then, with every mass set to 25 u, melted the middle of the stack at 5000 K, held it at 3200 K for 4.5 ps, cooled it to 1400 K in 9 ps and then to 100 K, and relaxed it. r²SCAN at 500 eV (PAW, Γ point, dipole correction) then relaxed it for up to 12 steps, towards 0.12 eV/Å. Atoms tagged 0 stayed where the potentials put them, and those tagged 2 moved as one body. The undoped stacks' and crystalline oxides' values were calculated beforehand in the DFT code, with the same PAW files. A threshold shift is the vacuum step of a blank, which is the same stack with a layer of HfO₂, less this stack's.", "check_against_measurements": "This method missed its check: for six elements, differences between mean shifts were 0.32 V off, where 0.25 was allowed and predicting no change gives 0.44. That supports a large change's direction, and not its size. The other quantities are unchecked. No measured shift was compared for Ga. Measured with Ti alone, in other stacks: about +0.25 V for 1 nm of its oxide (Maeng et al., Applied Physics Letters 96, 082905, 2010).", "limits": "There is no silicon channel, gate metal or fixed charge, and the layer was put at the interface by hand. The potentials have no explicit long-range electrostatics. PET-MAD's energies favour large dipoles more than r²SCAN's do, so it probably exaggerates differences between layers. The slab's free faces can set its gap. The melt's height is fixed by an assumed volume for each oxide, which the added thickness mostly repeats.", "note": "This is one small glass. Its step scatters from glass to glass by 0.6 to 1.2 V, depending on the layer, so only the mean of many is a prediction. A state's shares are as the DFT code divides it among the atoms, and another division would give other shares.", "zero_of_the_shifts": "The blank only adds HfO₂ to HfO₂, which should shift nothing, yet its vacuum step lies 0.26 ± 0.05 V from that of the stack with no layer, for an unknown cause. So the zero of these shifts is unsure by about that much, and those from the blank were mostly more negative than the measured ones.", "threshold_shift_of_all_cells_V": {"mean": 0.102, "standard_error": 0.063, "cells": 127, "mean_from_the_stack_with_no_layer": 0.364}, "r2SCAN": {"vacuum_step_hafnia_less_silica_eV": -2.337, "slab_gap_eV": 2.772, "highest_filled_state_shares": {"O": 0.96, "Si": 0.03, "Hf": 0.0, "Ti": 0.0, "Ga": 0.01}, "lowest_empty_state_shares": {"O": 0.19, "Si": 0.0, "Hf": 0.02, "Ti": 0.76, "Ga": 0.02}, "threshold_shift_V": 0.967, "largest_force_left_eV_per_angstrom": 0.065, "dopants": {"Ga": {"effective_coordination_number": 4.37, "oxygen_bond_angstrom": 1.891, "share_of_its_oxygens_on_Si": 0.41, "share_of_its_oxygens_on_Hf": 0.53}, "Ti": {"effective_coordination_number": 4.52, "oxygen_bond_angstrom": 1.902, "share_of_its_oxygens_on_Si": 0.38, "share_of_its_oxygens_on_Hf": 0.62}}, "Si_O_Si_bridges": 40, "oxygens_on_one_Si": 16, "O_O_bonds": 0}, "structure_from_the_learned_potentials": {"cell_angstrom": [10.5, 10.5, 29.0], "elements": "O O Si O O O O Si Si O O Si O O O Si O O Si Si Si O O Si O O O Si O O Si Si O O O O O Si Si O O O Si Si O O Si O O Si O O O O O O O O O Si O Si Si O O O O Si Si O O Si Hf O O O Hf Hf O O O Hf O Hf O Hf Hf O O Hf Hf O O O O Hf O O O O Hf Hf O Hf Hf O O O O O O O O O Hf Hf Hf Hf O O O O O Hf O O Hf O O O O Hf O O O Hf Hf O O O Hf O O O O Ti Ga O O Ga O O O O O O O O Ga O Ti O Ti Ti O Ga", "tags": "1000101110101100011011011111001100111011010100010001010111100101000010001122121211112122222221222112121221121122111212221221111111121222112212211111111111111111111111", "positions_angstrom": [[0.112, 3.386, 10.835], [0.514, 7.755, 8.132], [7.578, 5.099, 6.17], [5.448, 2.96, 7.524], [10.093, 0.776, 11.422], [6.96, 9.418, 5.953], [10.028, 8.785, 12.427], [10.063, 4.912, 11.122], [2.877, 0.417, 9.678], [1.35, 4.02, 5.586], [10.273, 0.975, 14.843], [0.034, 3.964, 6.57], [1.748, 1.369, 10.331], [2.731, 9.867, 13.4], [3.249, 5.728, 5.816], [6.077, 6.374, 8.424], [7.47, 6.648, 5.596], [9.873, 5.91, 9.844], [0.675, 1.952, 11.36], [3.808, 7.034, 6.58], [6.913, 1.122, 12.308], [8.68, 4.821, 11.858], [5.039, 7.69, 5.751], [9.298, 10.439, 15.646], [1.096, 7.255, 14.258], [8.431, 9.582, 10.329], [6.848, 2.641, 12.852], [5.184, 6.933, 13.341], [6.71, 7.757, 7.857], [0.316, 5.029, 7.762], [7.9, 0.392, 9.449], [0.858, 2.141, 14.451], [4.504, 6.445, 7.954], [2.979, 3.756, 7.657], [5.744, 0.292, 13.104], [2.211, 1.667, 15.322], [0.738, 5.689, 11.993], [4.164, 3.02, 8.481], [10.198, 7.985, 13.818], [7.742, 0.33, 15.477], [4.05, 3.232, 5.333], [1.923, 6.183, 9.65], [5.555, 2.891, 5.918], [9.194, 9.993, 11.723], [9.461, 0.794, 8.764], [3.743, 1.508, 8.889], [9.966, 0.881, 7.234], [3.615, 10.115, 10.897], [0.534, 10.145, 6.922], [2.902, 4.169, 6.066], [2.411, 9.718, 8.661], [6.069, 6.23, 10.0], [6.595, 4.036, 5.406], [5.751, 5.563, 12.539], [0.008, 2.388, 6.958], [7.152, 1.245, 10.658], [8.126, 0.086, 12.781], [4.567, 8.132, 12.435], [2.11, 8.017, 11.567], [0.559, 6.25, 8.772], [9.084, 4.483, 6.004], [3.267, 9.051, 12.066], [1.488, 8.949, 7.576], [4.511, 3.747, 9.873], [8.576, 0.774, 6.424], [6.12, 1.372, 5.743], [6.996, 5.216, 7.705], [7.029, 0.372, 6.679], [2.031, 6.412, 11.271], [2.605, 8.134, 6.69], [6.599, 0.377, 8.303], [6.583, 7.89, 6.232], [3.563, 0.282, 19.368], [5.802, 4.065, 19.167], [6.496, 5.558, 23.659], [1.577, 0.31, 21.853], [3.85, 3.684, 19.493], [2.688, 9.056, 22.135], [10.45, 1.959, 19.199], [9.354, 3.808, 21.654], [4.995, 9.382, 18.829], [9.784, 7.331, 19.464], [7.326, 4.916, 14.543], [9.621, 3.688, 19.56], [4.054, 2.06, 23.623], [6.051, 9.861, 14.862], [0.101, 0.306, 23.24], [4.107, 0.31, 21.659], [9.302, 2.059, 23.614], [2.691, 2.059, 22.144], [7.938, 5.557, 22.131], [9.301, 5.562, 23.61], [6.497, 9.052, 23.659], [1.806, 8.95, 15.981], [1.245, 2.058, 23.667], [5.352, 0.304, 23.244], [4.104, 3.806, 21.66], [3.064, 5.609, 19.827], [7.45, 0.363, 18.309], [6.823, 3.805, 21.852], [3.991, 7.489, 19.394], [5.351, 7.304, 23.237], [0.082, 9.312, 19.486], [5.352, 3.805, 23.245], [7.94, 2.056, 22.137], [8.148, 8.96, 19.978], [2.949, 3.855, 17.723], [1.574, 3.807, 21.854], [0.326, 5.237, 19.112], [6.893, 8.56, 16.392], [9.351, 7.306, 21.648], [6.824, 0.306, 21.85], [5.924, 7.047, 19.167], [6.079, 2.91, 16.538], [3.818, 2.443, 16.404], [0.099, 3.807, 23.242], [6.872, 8.846, 18.371], [2.688, 5.559, 22.137], [1.244, 5.56, 23.661], [9.356, 0.311, 21.652], [8.39, 5.577, 20.056], [4.102, 7.305, 21.653], [6.496, 2.054, 23.663], [6.768, 2.276, 18.384], [1.714, 5.735, 16.101], [2.811, 8.986, 20.048], [9.299, 0.349, 19.409], [8.008, 2.119, 20.054], [2.38, 0.135, 17.846], [4.721, 1.828, 18.433], [9.467, 5.729, 16.209], [0.099, 7.307, 23.234], [6.357, 5.802, 16.631], [1.571, 7.308, 21.842], [4.054, 9.055, 23.61], [7.938, 9.056, 22.129], [7.096, 5.522, 18.526], [4.241, 3.807, 15.077], [6.822, 7.306, 21.842], [1.246, 9.054, 23.659], [7.853, 6.877, 15.532], [9.303, 9.058, 23.605], [4.052, 5.56, 23.615], [2.818, 2.075, 20.09], [3.36, 5.708, 11.768], [0.188, 5.498, 14.986], [7.254, 4.398, 12.763], [4.202, 8.809, 15.335], [0.869, 7.459, 18.18], [1.021, 9.327, 17.748], [0.358, 3.652, 14.763], [3.38, 7.012, 17.495], [4.611, 0.67, 15.695], [6.472, 7.678, 14.083], [8.336, 7.22, 18.008], [1.244, 2.093, 12.882], [9.859, 10.263, 17.203], [9.252, 6.656, 13.936], [4.802, 5.24, 10.807], [4.104, 6.457, 14.501], [2.87, 7.277, 15.647], [9.473, 8.885, 15.021], [2.963, 10.169, 15.186], [5.883, 4.378, 15.52], [8.203, 3.769, 18.077], [1.794, 5.725, 17.996]]}, "structure_after_r2SCAN": {"cell_angstrom": [10.5, 10.5, 29.0], "elements": "O O Si O O O O Si Si O O Si O O O Si O O Si Si Si O O Si O O O Si O O Si Si O O O O O Si Si O O O Si Si O O Si O O Si O O O O O O O O O Si O Si Si O O O O Si Si O O Si Hf O O O Hf Hf O O O Hf O Hf O Hf Hf O O Hf Hf O O O O Hf O O O O Hf Hf O Hf Hf O O O O O O O O O Hf Hf Hf Hf O O O O O Hf O O Hf O O O O Hf O O O Hf Hf O O O Hf O O O O Ti Ga O O Ga O O O O O O O O Ga O Ti O Ti Ti O Ga", "tags": "1000101110101100011011011111001100111011010100010001010111100101000010001122121211112122222221222112121221121122111212221221111111121222112212211111111111111111111111", "positions_angstrom": [[0.262, 3.474, 10.687], [0.514, 7.755, 8.132], [7.578, 5.099, 6.17], [5.448, 2.96, 7.524], [9.938, 1.032, 11.453], [6.96, 9.418, 5.953], [10.113, 9.014, 12.365], [10.153, 4.936, 11.116], [2.886, 0.407, 9.656], [1.35, 4.02, 5.586], [10.317, 1.176, 14.735], [0.034, 3.964, 6.57], [1.682, 1.249, 10.315], [2.736, 9.946, 13.281], [3.249, 5.728, 5.816], [6.077, 6.374, 8.424], [7.47, 6.648, 5.596], [9.883, 5.947, 9.87], [0.686, 2.027, 11.288], [3.808, 7.034, 6.58], [6.873, 1.252, 12.218], [8.866, 4.717, 11.983], [5.039, 7.69, 5.751], [9.361, 10.639, 15.541], [1.186, 7.457, 14.138], [8.414, 9.659, 10.342], [6.856, 2.756, 12.78], [5.367, 7.067, 13.288], [6.71, 7.757, 7.857], [0.316, 5.029, 7.762], [7.898, 0.438, 9.421], [0.946, 2.295, 14.344], [4.504, 6.445, 7.954], [2.979, 3.756, 7.657], [5.661, 0.454, 12.967], [2.287, 1.77, 15.186], [0.8, 5.734, 12.003], [4.164, 3.02, 8.481], [10.282, 8.175, 13.729], [7.81, 0.559, 15.39], [4.05, 3.232, 5.333], [1.934, 6.166, 9.635], [5.555, 2.891, 5.918], [9.164, 10.153, 11.71], [9.461, 0.794, 8.764], [3.743, 1.508, 8.889], [9.966, 0.881, 7.234], [3.694, 10.125, 10.833], [0.534, 10.145, 6.922], [2.902, 4.169, 6.066], [2.411, 9.718, 8.661], [6.085, 6.234, 9.999], [6.595, 4.036, 5.406], [5.852, 5.681, 12.487], [0.008, 2.388, 6.958], [7.164, 1.348, 10.592], [8.028, 0.147, 12.766], [4.587, 8.173, 12.413], [2.162, 8.041, 11.492], [0.559, 6.25, 8.772], [9.084, 4.483, 6.004], [3.302, 9.084, 11.994], [1.488, 8.949, 7.576], [4.513, 3.752, 9.871], [8.576, 0.774, 6.424], [6.12, 1.372, 5.743], [6.996, 5.216, 7.705], [7.029, 0.372, 6.679], [2.085, 6.43, 11.241], [2.605, 8.134, 6.69], [6.599, 0.377, 8.303], [6.583, 7.89, 6.232], [3.628, 0.467, 19.22], [5.875, 4.235, 19.059], [6.537, 5.734, 23.491], [1.618, 0.486, 21.685], [3.924, 3.85, 19.329], [2.729, 9.233, 21.967], [10.48, 2.13, 19.068], [9.395, 3.985, 21.487], [5.034, 9.544, 18.671], [9.832, 7.484, 19.298], [7.305, 5.112, 14.501], [9.634, 3.851, 19.382], [4.095, 2.236, 23.456], [6.177, 10.036, 14.684], [0.142, 0.483, 23.073], [4.148, 0.487, 21.491], [9.343, 2.236, 23.447], [2.732, 2.236, 21.976], [7.979, 5.734, 21.964], [9.342, 5.739, 23.443], [6.538, 9.229, 23.492], [1.979, 9.094, 15.923], [1.286, 2.234, 23.5], [5.393, 0.48, 23.076], [4.145, 3.983, 21.492], [3.112, 5.783, 19.665], [7.481, 0.548, 18.146], [6.864, 3.982, 21.685], [4.062, 7.675, 19.277], [5.392, 7.481, 23.07], [0.101, 9.462, 19.335], [5.393, 3.982, 23.077], [7.981, 2.233, 21.969], [8.181, 9.133, 19.818], [3.04, 4.065, 17.552], [1.615, 3.984, 21.686], [0.368, 5.38, 18.941], [6.977, 8.77, 16.25], [9.392, 7.483, 21.48], [6.865, 0.482, 21.682], [5.987, 7.23, 19.054], [5.955, 3.344, 16.443], [3.906, 2.622, 16.217], [0.14, 3.984, 23.075], [6.912, 9.027, 18.214], [2.729, 5.736, 21.97], [1.284, 5.736, 23.494], [9.396, 0.488, 21.485], [8.441, 5.757, 19.888], [4.143, 7.481, 21.486], [6.538, 2.23, 23.496], [6.811, 2.48, 18.133], [1.834, 5.954, 15.958], [2.862, 9.165, 19.897], [9.327, 0.525, 19.232], [8.019, 2.314, 19.87], [2.394, 0.33, 17.76], [4.792, 2.001, 18.3], [9.606, 5.9, 16.056], [0.14, 7.483, 23.067], [6.414, 6.094, 16.529], [1.612, 7.484, 21.675], [4.095, 9.232, 23.442], [7.979, 9.233, 21.962], [7.117, 5.69, 18.371], [4.195, 3.892, 14.802], [6.863, 7.483, 21.674], [1.287, 9.231, 23.492], [7.972, 7.064, 15.457], [9.344, 9.234, 23.437], [4.093, 5.736, 23.447], [2.876, 2.26, 19.931], [3.396, 5.719, 11.769], [0.31, 5.679, 14.813], [7.322, 4.489, 12.748], [4.315, 8.946, 15.109], [0.983, 7.609, 18.08], [1.096, 9.49, 17.646], [0.506, 3.815, 14.69], [3.524, 7.184, 17.35], [4.704, 0.807, 15.586], [6.645, 7.894, 13.928], [8.41, 7.39, 17.826], [1.31, 2.217, 12.777], [9.927, 10.454, 17.091], [9.328, 6.852, 13.82], [4.822, 5.24, 10.8], [4.474, 6.488, 14.578], [3.035, 7.456, 15.593], [9.56, 9.077, 14.94], [3.066, 10.319, 15.024], [5.688, 4.818, 15.306], [8.248, 3.962, 17.882], [1.856, 5.85, 17.849]]}, "run_times": ["melt and quench of 2 cells with the learned potential PET-MAD, 64 runs (166 atoms): 3,446 to 5,649 s each on 4 vCPUs (AMD EPYC).", "r²SCAN relaxation, 128 runs (166 atoms): 92 to 744 s each on 16 vCPUs (AMD EPYC, Intel Xeon).", "HSE06 single point, 4 runs (166 atoms): 446 to 1,304 s each on 16 vCPUs (AMD EPYC, Intel Xeon)."]}